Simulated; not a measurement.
{"formula": "AgPS3", "space_group": "P4_2/mnm", "property": "lattice thermal conductivity", "of": {"temperature_K": 300}, "method": {"name": "harmonic phonons by finite displacements in r²SCAN+rVV10", "program": "Our DFT code for the forces and phonopy 4.13 for the interpolation, with our own scripts for the force constants and sums", "known_error": "In our tests of r²SCAN, 11 of 136 crystals with a measured structure had an imaginary mode, and in 7 crystals whose lowest mode was at 20i to 73i cm⁻¹, VASP's lay within 9 cm⁻¹ of it."}, "notes": ["The remaining notes are on the crystal's structure and ground state.", "r²SCAN+rVV10 puts Cu's and Ag's filled d levels too high, so such a compound's gap is typically 0.6 to 1.1 eV too narrow, and can close."], "caution": "Some of these results are doubtful; see the notes after them.", "structure": {"cell": {"a": 5.345, "c": 16.301}, "sites": [["Ag", "4d", 0, 0.5, 0.25], ["P", "4e", 0, 0, 0.0878], ["S", "4f", 0.2074, 0.2074, 0], ["S", "8j", 0.2678, 0.2678, 0.3526]], "relaxed_in": "r²SCAN+rVV10", "starting_structure": "a guess, made by putting other elements into another crystal's structure, and relaxing or resizing it with learned potentials"}, "values": {"conductivity_W_per_m_K": null}, "ground_state": {"method": "r²SCAN+rVV10", "program": "our DFT code", "energy_above_hull_meV_per_atom": 21, "magnetic_order": "none"}, "notes_on_the_results": {"notes": ["No conductivity was calculated, since the Boltzmann equation needs every phonon to be real.", "There are imaginary modes at 2 of the 6 wavevectors that were calculated. The lowest calculated mode is 14i cm⁻¹ at Γ. It has 70% of its kinetic energy on Ag and 27% on S, and moves the atoms mostly perpendicular to c. Ag moves furthest. So the crystal would probably distort at 0 K, unless zero-point motion prevents it. Heat can make such a structure stable, which harmonic phonons can't show.", "The remaining notes are on the crystal's structure and ground state.", "The crystal lies 21 meV per atom above another structure of this formula, a measured one (COD 2105351) in space group C2/m."]}, "run_times": {"this_property": ["Our DFT code, r²SCAN+rVV10 single point (20 atoms, 64 k-points): 28 s on 4 vCPUs (AMD EPYC).", "Our DFT code, r²SCAN+rVV10 single point, 41 runs: from 8 s (20 atoms, 64 k-points) to 44 s (40 atoms, 32 k-points) on 16 vCPUs (AMD EPYC), summing to 21 min.", "Our DFT code, r²SCAN DFPT permittivity and Born charges with their ground state (20 atoms, 32 k-points, further k-points of its own for the field's response): 23 s on 16 vCPUs (AMD EPYC).", "phonopy, phonon spectrum and thermal properties from given force constants (20 atoms): 7 s on 4 vCPUs (Intel Xeon).", "phonopy, phonon density of states from given force constants (20 atoms): 2 s on 4 vCPUs (Intel Xeon).", "Together these used 5.7 vCPU-hours."]}}